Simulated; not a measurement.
{"formula": "MoFe2Pt3", "space_group": "P4/mmm", "property": "magnetic moments under pressure", "method": {"name": "r²SCAN, from cells of slightly less and more volume with the shape and atoms relaxed, at 0 K", "program": "dft", "known_error": "In our tests of r²SCAN on three strongly magnetic metals, the net moment's fall with pressure was within 12% of the measured one in two of them, but three times too small in YFe₂, and in 29 crystals whose d ln m/d ln V was 1 or more, another meta-GGA found no magnetic order in half, and typically differed by a factor of two in the rest."}, "notes": ["The values leave out spin–orbit coupling.", "The remaining notes are on the crystal's structure and ground state.", "r²SCAN puts the magnetic metals Cr, Fe and Co too low in energy beside many of their compounds, so one that has been made can seem unstable, most of all where that element is among its competing phases.", "r²SCAN can give a metal moments that are too large, or that the real one lacks, and can choose the wrong order."], "structure": {"cell": {"a": 2.728, "c": 11.537}, "sites": [["Mo", "1a", 0, 0, 0], ["Fe", "2g", 0, 0, 0.3389], ["Pt", "1d", 0.5, 0.5, 0.5], ["Pt", "2h", 0.5, 0.5, 0.1735]], "relaxed_in": "r²SCAN", "starting_structure": "a calculated one from the Alexandria database"}, "values": {"log_moment_slope_with_log_volume": 0.42, "hydrostatic_bulk_modulus_GPa": 236}, "ground_state": {"method": "r²SCAN", "program": "dft", "energy_above_hull_meV_per_atom": 12, "magnetic_order": "antiferromagnetic"}, "notes_on_the_results": {"notes": ["With 2% less and more volume (steps of 0.02 in ln V), and the shape and atoms relaxed, in the same magnetic order, the pressure changes by +4.96 and −4.49 GPa, which is a bulk modulus of 236 GPa. Each 1% of volume changes a by 0.31% and c by 0.37%.", "The integral of the spin density's size, which is 1.26 μB per atom, changes by −0.87% when squeezed and by +0.82% when stretched, so d ln m/d ln V is 0.42."]}, "run_times": {"this_property": ["r²SCAN relaxation in a fixed cell, 7 runs (6 atoms, 972 k-points, spin-polarised): from 9 s (1 step) to 22 s (3 steps) on 16 vCPUs (AMD EPYC), summing to 1.9 min."]}}